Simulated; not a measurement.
{"layers_of": "NH2", "formula": "H2N", "series": "Only the coverage changes.", "face": "D0₂₃-ZrAl₃(110)", "about": "Part of a network of reactions for the thermal atomic layer deposition of ZrAl3 on itself. The slab was cut from the crystal at rev-vdW-DF2's lattice (a = 4.007, c = 17.296 Å), and is 8.6 Å thick, with its lowest 57% of atoms held and Al outermost. In rev-vdW-DF2 it had the lowest surface energy of 26 endings of 5 low-index faces that aren't polar, each in its smallest cell, at chemical potentials midway between those of the film's equilibria with its two neighbouring solids. In rev-vdW-DF2's tests of this slab with Cl, CO and an adatom, a finer k-mesh than the energies' moved an energy of adsorption by up to 0.03 eV (1.9%), a wider cell (where the site was the same) by 0.01 eV (0.7%), and more held layers by 0.05 eV (3.6%), where the percentages are of those energies' mean size. The film is taken to be this form of the crystal, though it may grow in another, or be amorphous.", "method": "Plane-wave PAW DFT in our DFT code. rev-vdW-DF2 made the structures and vibrations, from starts that learned potentials proposed, and r²SCAN+rVV10, optB88-vdW and RPBE are single points on those structures. optB88-vdW is close kin to rev-vdW-DF2, so their agreement shows little. RPBE has no dispersion, so it binds large fragments too weakly, to the slab and to each other. A star marks what is adsorbed. Energies are electronic, with no zero-point energy unless they say so. PET-MAD ran with D3 dispersion. The slab is Al66Zr18, with its lowest 48 atoms held, in a cell of 1.47 nm² by 25 Å, with a dipole correction. Its k-mesh is 2×2 shifted for structures and 3×3 shifted for energies, which are extrapolated from a Gaussian smearing of 0.2 eV. Each energy had a search for lower electronic states. rev-vdW-DF2's also tested for a magnet, and the other methods have spin only where it found one. Each layer is the lowest that was found with every copy whole and touching the slab, and with no atom of the slab over about 1.8 Å from its site. It has to repeat with the cell, so an order that doesn't fit is missed. Copies may not come within bonding distance, of about 1.25 single bonds, except by metal, Si or B atoms, or as bare P. Nothing here tests a layer against breaking up, or against a compound of the film.", "known_errors": ["Against 9 binding energies of H, O and small molecules on Ru, Rh and Ir, derived from measurements, the mean absolute error was 0.33 eV (29% of the mean size) in rev-vdW-DF2, 0.49 (43%) in r²SCAN+rVV10, 0.33 (29%) in optB88-vdW and 0.29 (25%) in RPBE. In rev-vdW-DF2, all of them were too strong. RPBE's error is mostly that of NH₃ and two alkanes, which it binds too weakly or not at all. In rev-vdW-DF2, 7 differences between them of over 0.2 eV (0.61 on average) were 25% off, and 100% had the right sign. So rev-vdW-DF2 missed our pass mark (0.2 eV and 25%, with differences under 50% off and 85% right in sign). Trends between faces are barely tested. No measured case had a halogen, a precursor or a large ligand, or was on Mo or a compound.", "Against the 7 densest layers seen in vacuum on Ru and Rh, the mean absolute error was 0.10 of a layer (17% of the mean size) in rev-vdW-DF2, 0.14 (23%) in r²SCAN+rVV10, 0.10 (17%) in optB88-vdW and 0.08 (14%) in RPBE. Ours end where one more molecule binds by under 30 kT, partly at assumed temperatures, and Cl's and Br's were 56% and 31% too dense in rev-vdW-DF2, though slow sticking may limit the measured ones. Against 2 measured falls of binding with coverage on Ru, the mean absolute error was 0.18 eV (41% of the mean size) in rev-vdW-DF2, 0.15 (34%) in r²SCAN+rVV10, 0.18 (40%) in optB88-vdW and 0.07 (16%) in RPBE. So rev-vdW-DF2 met our pass mark (20% in the layers, and 0.2 eV and 50% in the falls). No measured case was of a large ligand, or on Mo or a compound.", "For 42 random fragments and faces, a search twice as long from another seed differed by 0.010 eV a copy on average over 216 counts (4% of their mean change with coverage), and 0.24 at worst, where no atom of the slab had moved by over 0.8 Å. Where one had, it was 0.037 eV a copy on average over 69 counts (11% of their mean change with coverage), and 0.23 at worst.", "In 54 random cases with no spin in the narrower cells, VASP's r²SCAN+rVV10 gave the changes in a copy's mean energy with coverage within 0.011 eV of this program's on average (2.4% of their mean size), and 0.05 eV at worst."], "search": "At each count the learned potential PET-MAD began 64 to 96 relaxations, of ordered and random arrangements and of changes to the lowest. Another learned potential also ranked the lowest, with short anneals. DFT relaxed up to 4 of each count, and a lower one may exist.", "reaction": "NH3(g) → NH2* + 0.5 H2(g)", "how_to_read": "A further copy's energy is the mean for those added since the row before. Structures have z from the clean slab's highest atom. Distances between copies leave out H. Only the last listed copy vibrates, with everything else still, and it needn't be a typical one.", "clean_face_in_rev-vdW-DF2": {"sides_Å": [[12.13, 0.0], [-0.21, 12.12]], "repeats_of_its_smallest_cell": 3, "work_function_eV": 4.21, "highest_atoms_Å": "Zr 9.42 6.63 -1.50; Zr 5.44 2.59 -1.50; Zr 1.26 10.68 -1.50; Zr 10.65 1.44 -1.50; Zr 6.47 9.53 -1.50; Zr 2.50 5.49 -1.50; Al 0.51 3.47 -1.13; Al 8.45 11.56 -1.13; Al 4.48 7.51 -1.12; Al 7.44 4.61 -1.13; Al 3.46 0.57 -1.13; Al 11.41 8.65 -1.13; Al 4.97 5.06 0.00; Al 1.00 1.02 0.00; Al 8.94 9.10 0.00; Al 6.94 7.06 0.00; Al 2.97 3.02 0.00; Al 10.91 11.10 0.00; Al 12.02 6.06 -0.31; Al 8.05 2.02 -0.31; Al 3.87 10.10 -0.31; Al 10.03 4.04 -0.31; Al 5.85 12.12 -0.31; Al 1.88 8.08 -0.31"}, "layers": [{"copies": 1, "per_nm²": 0.7, "each_further_copy_eV": {"rev-vdW-DF2": -1.52, "r²SCAN+rVV10": -1.63, "optB88-vdW": -1.56, "RPBE": -1.15, "range": "0.48 eV, 33% of their mean size (0.11 eV without RPBE)", "signs": "agree"}, "in_rev-vdW-DF2": {"copies_by_their_bonds": {"N to 2 Al": 1}, "bonds_to_the_slab_Å": {"N–Al": "1.99"}, "mean_bader_charge_e": -0.88, "work_function_eV": 3.86, "largest_move_of_a_slab_atom_Å": 0.14, "the_last_copy's_wavenumbers_cm-1": "151 353 418 577 800 805 1502 3323 3405", "structure_Å": "N 5.96 6.06 1.35; H 6.55 5.48 1.95; H 5.37 6.64 1.96"}}, {"copies": 3, "per_nm²": 2.0, "each_further_copy_eV": {"rev-vdW-DF2": -1.48, "r²SCAN+rVV10": -1.58, "optB88-vdW": -1.52, "RPBE": -1.11, "range": "0.47 eV, 33% of their mean size (0.10 eV without RPBE)", "signs": "agree"}, "mean_of_all_copies_eV": {"rev-vdW-DF2": -1.49, "r²SCAN+rVV10": -1.6, "optB88-vdW": -1.53, "RPBE": -1.12}, "in_rev-vdW-DF2": {"copies_by_their_bonds": {"N to 2 Al": 3}, "bonds_to_the_slab_Å": {"N–Al": "1.99"}, "to_the_nearest_other_copy_Å": "5.67", "mean_bader_charge_e": -0.89, "work_function_eV": 3.2, "largest_move_of_a_slab_atom_Å": 0.13, "the_last_copy's_wavenumbers_cm-1": "148 348 420 579 786 790 1498 3323 3407", "structure_Å": "N 1.99 2.02 1.39; H 1.40 2.60 1.99; H 2.58 1.44 1.99; N 5.96 6.06 1.39; H 5.37 6.64 1.99; H 6.55 5.48 1.99; N 9.93 10.10 1.39; H 10.53 9.52 1.99; H 9.35 10.68 2.00"}}, {"copies": 6, "per_nm²": 4.1, "each_further_copy_eV": {"rev-vdW-DF2": -0.87, "r²SCAN+rVV10": -0.9, "optB88-vdW": -0.93, "RPBE": -0.48, "range": "0.45 eV, 57% of their mean size (0.06 eV without RPBE)", "signs": "agree"}, "mean_of_all_copies_eV": {"rev-vdW-DF2": -1.18, "r²SCAN+rVV10": -1.25, "optB88-vdW": -1.23, "RPBE": -0.8}, "in_rev-vdW-DF2": {"copies_by_their_bonds": {"N to 2 Al": 6}, "bonds_to_the_slab_Å": {"N–Al": "2.00 to 2.01"}, "to_the_nearest_other_copy_Å": "4.38", "mean_bader_charge_e": -0.93, "work_function_eV": 2.63, "largest_move_of_a_slab_atom_Å": 0.2, "the_last_copy's_wavenumbers_cm-1": "154 346 406 563 755 772 1491 3316 3403", "structure_Å": "N 9.94 10.10 1.37; H 10.52 9.53 1.98; H 9.34 10.69 1.96; N 4.90 11.08 1.18; H 4.38 11.59 1.91; H 5.56 10.44 1.65; N 0.93 7.04 1.18; H 1.58 6.39 1.65; H 0.41 7.55 1.91; N 1.99 2.02 1.37; H 1.39 2.60 1.96; H 2.58 1.44 1.99; N 9.08 2.99 1.18; H 8.56 3.51 1.91; H 9.74 2.35 1.65; N 5.96 6.06 1.37; H 5.37 6.64 1.96; H 6.55 5.48 1.98"}}, {"copies": 9, "per_nm²": 6.1, "each_further_copy_eV": {"rev-vdW-DF2": -0.65, "r²SCAN+rVV10": -0.67, "optB88-vdW": -0.73, "RPBE": -0.17, "range": "0.56 eV, 101% of their mean size (0.08 eV without RPBE)", "signs": "agree"}, "mean_of_all_copies_eV": {"rev-vdW-DF2": -1.0, "r²SCAN+rVV10": -1.06, "optB88-vdW": -1.07, "RPBE": -0.59}, "in_rev-vdW-DF2": {"copies_by_their_bonds": {"N to 2 Al": 9}, "bonds_to_the_slab_Å": {"N–Al": "1.96 to 2.02"}, "to_the_nearest_other_copy_Å": "2.95 to 4.34", "work_function_eV": 2.36, "largest_move_of_a_slab_atom_Å": 0.32, "the_last_copy's_wavenumbers_cm-1": "152 339 406 559 732 755 1488 3311 3401", "structure_Å": "N 4.86 11.12 1.14; H 5.48 10.51 1.68; H 4.29 11.67 1.80; N 0.68 6.86 1.27; H 1.30 6.22 1.78; H 0.09 7.37 1.95; N 2.78 9.02 1.18; H 3.33 8.50 1.87; H 2.15 9.67 1.68; N 7.13 1.11 1.18; H 7.66 0.57 1.87; H 6.47 1.72 1.69; N 10.01 10.26 1.39; H 10.60 9.69 2.01; H 9.44 10.87 1.98; N 5.81 5.98 1.39; H 5.19 6.54 1.98; H 6.38 5.40 2.01; N 8.29 7.74 1.62; H 7.89 8.14 2.49; H 9.00 7.05 1.89; N 9.25 3.25 1.27; H 9.90 2.64 1.79; H 8.73 3.82 1.95; N 1.98 2.03 1.40; H 1.37 2.63 1.97; H 2.55 1.47 2.03"}}, {"copies": 12, "per_nm²": 8.2, "mean_of_all_copies_eV": {"rev-vdW-DF2": -0.85, "r²SCAN+rVV10": -0.89, "optB88-vdW": -0.93, "RPBE": -0.41}, "in_rev-vdW-DF2": {"copies_by_their_bonds": {"N to 2 Al": 10, "N to 1 Al and 1 Zr": 1, "N to 1 Al": 1}, "bonds_to_the_slab_Å": {"N–Al": "1.86 to 2.04", "N–Zr": "2.45"}, "to_the_nearest_other_copy_Å": "2.86 to 3.04", "mean_bader_charge_e": -0.93, "work_function_eV": 2.27, "largest_move_of_a_slab_atom_Å": 1.46, "the_last_copy_is_bonded": "N to 2 Al", "the_last_copy's_wavenumbers_cm-1": "131 349 401 502 660 680 1461 3240 3354", "structure_Å": "N 0.10 -0.25 1.74; H -0.41 0.24 2.49; H 0.75 -0.91 2.19; N 6.24 5.93 1.42; H 5.75 6.46 2.15; H 6.75 5.16 1.90; N 3.08 9.03 1.23; H 3.68 8.37 1.75; H 2.52 9.54 1.93; N 0.70 7.23 1.20; H 0.03 7.85 1.67; H 1.23 6.74 1.93; N 2.05 1.96 1.42; H 1.50 2.53 2.07; H 2.64 1.35 2.00; N 9.14 2.45 0.73; H 9.29 1.46 0.40; H 9.53 2.44 1.69; N 6.59 8.78 0.91; H 5.67 8.73 1.34; H 7.19 9.28 1.57; N 4.91 11.45 1.15; H 4.37 12.12 1.71; H 5.47 10.90 1.81; N 9.64 10.09 1.37; H 10.09 9.67 2.18; H 8.92 10.74 1.70; N 10.96 4.85 1.19; H 11.53 4.26 1.82; H 10.36 5.46 1.76; N 6.96 3.11 2.46; H 7.69 2.93 3.15; H 6.06 3.01 2.93; N 3.68 4.44 1.65; H 4.10 4.06 2.51; H 2.96 5.12 1.91"}}, {"copies": 15, "per_nm²": 10.2, "mean_of_all_copies_eV": {"rev-vdW-DF2": -0.81, "r²SCAN+rVV10": -0.84, "optB88-vdW": -0.89, "RPBE": -0.35}, "in_rev-vdW-DF2": {"copies_by_their_bonds": {"N to 2 Al": 12, "N to 1 Al": 3}, "bonds_to_the_slab_Å": {"N–Al": "1.90 to 2.02"}, "to_the_nearest_other_copy_Å": "2.87 to 2.95", "mean_bader_charge_e": -0.91, "work_function_eV": 2.41, "largest_move_of_a_slab_atom_Å": 1.65, "the_last_copy_is_bonded": "N to 1 Al", "the_last_copy's_wavenumbers_cm-1": "171 237 325 479 533 659 1518 3360 3436", "structure_Å": "N 6.02 6.01 1.34; H 6.67 5.37 1.87; H 5.48 6.53 2.04; N 9.12 2.51 0.68; H 9.16 1.54 0.24; H 9.57 2.38 1.60; N 6.71 0.83 1.47; H 7.48 0.34 1.96; H 5.93 0.90 2.14; N 10.68 4.87 1.47; H 11.45 4.38 1.96; H 9.90 4.94 2.14; N 3.69 4.30 1.72; H 3.03 4.98 2.13; H 4.11 3.78 2.50; N 11.85 0.26 1.72; H 11.19 0.93 2.13; H 12.28 -0.26 2.50; N 7.67 8.34 1.72; H 7.01 9.02 2.13; H 8.09 7.82 2.50; N 2.05 1.97 1.34; H 2.69 1.33 1.86; H 1.51 2.49 2.04; N 11.20 7.71 2.51; H 11.97 7.44 3.13; H 10.37 7.73 3.11; N 3.05 11.75 2.51; H 3.82 11.49 3.13; H 2.22 11.78 3.11; N 4.94 10.59 0.68; H 4.97 9.63 0.24; H 5.39 10.46 1.60; N 10.00 10.05 1.34; H 10.64 9.41 1.86; H 9.45 10.57 2.04; N 0.97 6.55 0.68; H 1.01 5.58 0.25; H 1.42 6.43 1.60; N 2.53 8.92 1.47; H 3.29 8.43 1.97; H 1.74 8.99 2.14; N 7.23 3.67 2.51; H 6.40 3.69 3.11; H 8.00 3.41 3.13"}}, {"copies": 18, "per_nm²": 12.2, "mean_of_all_copies_eV": {"rev-vdW-DF2": -0.66, "r²SCAN+rVV10": -0.7, "optB88-vdW": -0.75, "RPBE": -0.16}, "in_rev-vdW-DF2": {"copies_by_their_bonds": {"N to 2 Al": 9, "N to 2 Al and 1 Zr": 3, "H to 1 Zr; N to 2 Al": 3, "N to 1 Al": 3}, "bonds_to_the_slab_Å": {"H–Zr": "2.32", "N–Al": "1.91 to 2.25", "N–Zr": "2.48"}, "to_the_nearest_other_copy_Å": "2.70 to 2.87", "mean_bader_charge_e": -0.9, "work_function_eV": 2.12, "largest_move_of_a_slab_atom_Å": 1.55, "the_last_copy_is_bonded": "N to 1 Al", "the_last_copy's_wavenumbers_cm-1": "199 240 302 472 528 677 1530 3353 3429", "structure_Å": "N 6.05 6.19 1.42; H 6.59 5.40 1.85; H 5.55 6.65 2.19; N 4.97 2.61 1.05; H 4.70 1.69 1.43; H 5.09 3.21 1.87; N 9.20 2.55 0.61; H 9.23 1.57 0.19; H 9.58 2.43 1.56; N 7.02 0.74 1.39; H 7.92 0.25 1.50; H 6.53 0.65 2.29; N 8.94 6.65 1.05; H 8.68 5.73 1.43; H 9.06 7.25 1.87; N 11.00 4.78 1.39; H 11.90 4.30 1.50; H 10.50 4.70 2.29; N 3.56 4.80 1.75; H 2.88 5.56 1.86; H 3.91 4.58 2.70; N 11.71 0.76 1.75; H 11.04 1.52 1.86; H 12.06 0.54 2.70; N 7.53 8.84 1.75; H 6.85 9.60 1.86; H 7.88 8.62 2.70; N 2.08 2.14 1.42; H 2.62 1.36 1.85; H 1.58 2.61 2.19; N 11.30 7.75 2.41; H 12.22 7.79 2.85; H 10.65 7.60 3.19; N 3.14 11.79 2.41; H 4.07 11.82 2.85; H 2.50 11.64 3.19; N 5.02 10.63 0.61; H 5.05 9.66 0.19; H 5.40 10.51 1.56; N 10.02 10.23 1.42; H 10.56 9.44 1.85; H 9.53 10.69 2.19; N 1.04 6.59 0.61; H 1.08 5.62 0.19; H 1.43 6.47 1.56; N 2.84 8.82 1.39; H 3.74 8.34 1.51; H 2.35 8.74 2.29; N 0.78 10.69 1.05; H 0.52 9.77 1.43; H 0.91 11.29 1.87; N 7.33 3.71 2.41; H 6.68 3.56 3.19; H 8.25 3.74 2.85"}}, {"copies": 21, "per_nm²": 14.3, "mean_of_all_copies_eV": {"rev-vdW-DF2": -0.55, "r²SCAN+rVV10": -0.6, "optB88-vdW": -0.64, "RPBE": -0.02}, "in_rev-vdW-DF2": {"copies_by_their_bonds": {"N to 1 Al": 6, "N to 2 Al": 6, "N to 1 Al and 1 Zr": 6, "H to 1 Zr; N to 2 Al and 1 Zr": 3}, "bonds_to_the_slab_Å": {"H–Zr": "2.18", "N–Al": "1.89 to 2.01", "N–Zr": "2.28 to 2.82"}, "to_the_nearest_other_copy_Å": "2.79 to 2.89", "mean_bader_charge_e": -0.87, "work_function_eV": 2.38, "largest_move_of_a_slab_atom_Å": 1.44, "the_last_copy_is_bonded": "N to 2 Al", "the_last_copy's_wavenumbers_cm-1": "259 399 512 641 687 872 1527 3161 3404", "structure_Å": "N 9.45 8.69 2.33; H 8.92 8.46 3.18; H 10.29 9.18 2.66; N 1.50 0.60 2.34; H 0.97 0.37 3.19; H 2.34 1.09 2.67; N 5.47 4.64 2.34; H 4.94 4.42 3.18; H 6.31 5.14 2.66; N 4.58 10.71 1.58; H 3.95 11.35 2.08; H 4.82 9.95 2.25; N 8.76 2.62 1.58; H 8.14 3.26 2.09; H 9.00 1.86 2.24; N 0.61 6.67 1.58; H -0.02 7.31 2.08; H 0.84 5.91 2.25; N 4.21 2.51 0.67; H 4.84 2.95 1.38; H 4.04 1.55 0.97; N 8.19 6.56 0.68; H 8.81 6.99 1.38; H 8.02 5.59 0.97; N 0.03 10.60 0.67; H 0.65 11.03 1.38; H -0.14 9.63 0.97; N 10.56 5.08 0.54; H 10.22 5.61 1.35; H 9.76 5.00 -0.16; N 2.40 9.12 0.54; H 2.06 9.65 1.35; H 1.60 9.04 -0.17; N 6.58 1.04 0.54; H 6.25 1.57 1.35; H 5.79 0.96 -0.16; N 2.17 3.99 2.56; H 2.09 3.17 3.17; H 2.78 4.64 3.06; N 6.15 8.03 2.56; H 6.06 7.21 3.17; H 6.76 8.68 3.06; N 10.12 12.07 2.56; H 10.04 11.26 3.17; H 10.73 12.72 3.06; N 6.64 4.16 -0.16; H 6.73 3.87 0.82; H 6.25 5.13 -0.11; N 10.61 8.20 -0.16; H 10.70 7.92 0.82; H 10.22 9.17 -0.11; N 2.46 12.24 -0.16; H 2.55 11.96 0.82; H 2.06 13.21 -0.11; N 7.48 10.99 2.21; H 8.17 11.72 2.48; H 7.06 10.63 3.07; N 11.67 2.91 2.21; H 12.35 3.64 2.47; H 11.25 2.55 3.07; N 3.51 6.95 2.21; H 4.20 7.68 2.47; H 3.10 6.60 3.07"}}, {"copies": 22, "per_nm²": 15.0, "mean_of_all_copies_eV": {"rev-vdW-DF2": -0.4, "r²SCAN+rVV10": -0.44, "optB88-vdW": -0.48, "RPBE": 0.14}, "in_rev-vdW-DF2": {"copies_by_their_bonds": {"N to 2 Al": 9, "N to 1 Al": 5, "N to 1 Al and 1 Zr": 4, "N to 2 Al and 1 Zr": 2, "H to 1 Zr; N to 2 Al and 1 Zr": 2}, "bonds_to_the_slab_Å": {"H–Zr": "2.20 to 2.24", "N–Al": "1.86 to 2.09", "N–Zr": "2.27 to 2.65"}, "to_the_nearest_other_copy_Å": "2.63 to 3.03", "mean_bader_charge_e": -0.88, "work_function_eV": 2.23, "largest_move_of_a_slab_atom_Å": 1.63, "the_last_copy_is_bonded": "N to 1 Al", "the_last_copy's_wavenumbers_cm-1": "195 294 383 429 518 683 1541 3374 3464", "structure_Å": "N 1.92 3.40 2.47; H 1.48 2.61 2.94; H 2.06 4.12 3.18; N 8.80 3.02 1.22; H 8.15 3.56 1.82; H 9.40 2.51 1.88; N 0.93 1.73 0.22; H 0.78 2.55 0.83; H 1.65 2.07 -0.44; N 10.62 0.75 0.91; H 11.14 1.43 1.47; H 9.76 0.52 1.42; N 2.93 5.43 0.93; H 2.79 6.37 1.36; H 2.20 4.84 1.36; N 6.40 4.63 -0.04; H 7.04 4.44 0.74; H 6.66 5.60 -0.36; N 0.29 11.85 2.37; H 0.67 11.20 3.05; H -0.32 12.51 2.87; N 2.38 7.95 1.87; H 1.74 7.43 2.47; H 3.21 8.19 2.41; N 12.48 9.45 0.61; H 11.70 8.78 0.68; H 12.85 9.51 1.57; N 3.38 1.17 1.97; H 3.27 1.12 3.00; H 4.21 0.64 1.73; N 7.25 8.70 2.90; H 8.00 9.34 3.17; H 7.03 8.16 3.74; N 8.15 -0.17 2.38; H 8.16 0.79 2.72; H 7.81 -0.74 3.17; N 4.86 3.91 2.26; H 4.54 4.26 3.18; H 5.73 3.41 2.44; N 5.78 6.63 1.77; H 6.20 6.03 2.49; H 5.18 7.25 2.34; N 9.94 10.08 1.41; H 9.30 10.70 1.94; H 10.24 9.32 2.03; N 6.50 1.36 0.52; H 5.59 1.03 0.03; H 6.24 1.77 1.42; N 2.68 10.71 1.85; H 3.16 10.92 2.73; H 2.27 9.78 2.01; N 4.71 8.78 0.10; H 4.35 8.10 0.78; H 5.73 8.86 0.45; N 5.37 10.95 1.59; H 5.17 11.59 2.37; H 5.65 10.08 2.09; N 11.29 4.53 1.33; H 10.80 4.78 2.20; H 12.12 4.00 1.63; N 8.76 6.51 1.08; H 9.63 6.85 1.55; H 8.59 5.58 1.49; N 11.58 7.07 2.04; H 11.95 7.95 2.38; H 11.61 6.44 2.85"}}, {"copies": 24, "per_nm²": 16.3, "mean_of_all_copies_eV": {"rev-vdW-DF2": -0.27, "r²SCAN+rVV10": -0.3, "optB88-vdW": -0.36, "RPBE": 0.29}, "in_rev-vdW-DF2": {"copies_by_their_bonds": {"N to 2 Al": 9, "N to 1 Al": 6, "H to 1 Zr; N to 2 Al and 1 Zr": 3, "N to 2 Al and 1 Zr": 3, "N to 1 Al and 1 Zr": 3}, "bonds_to_the_slab_Å": {"H–Zr": "2.22", "N–Al": "1.93 to 2.24", "N–Zr": "2.40 to 2.59"}, "to_the_nearest_other_copy_Å": "2.69 to 2.86", "mean_bader_charge_e": -0.85, "work_function_eV": 2.32, "largest_move_of_a_slab_atom_Å": 1.55, "the_last_copy_is_bonded": "N to 2 Al", "the_last_copy's_wavenumbers_cm-1": "309 441 532 686 798 860 1546 3285 3395", "structure_Å": "N 3.73 1.93 1.70; H 4.30 2.55 2.30; H 3.12 1.50 2.40; N 8.22 3.07 1.94; H 8.90 2.41 2.35; H 7.65 3.40 2.72; N 8.57 0.86 -0.08; H 9.19 0.91 0.76; H 8.62 1.71 -0.70; N 5.85 3.80 0.79; H 5.56 3.70 1.78; H 6.67 4.42 0.80; N 9.69 12.23 2.22; H 8.85 11.75 2.55; H 10.33 12.27 3.02; N 8.31 9.41 2.42; H 7.45 9.77 2.84; H 9.08 9.86 2.94; N 4.39 8.94 -0.08; H 5.01 8.99 0.76; H 4.44 9.80 -0.70; N 1.67 11.88 0.79; H 1.38 11.78 1.78; H 2.49 12.50 0.80; N 10.38 2.96 0.34; H 11.22 3.55 0.37; H 10.48 2.36 1.17; N 4.34 5.37 2.42; H 3.48 5.73 2.84; H 5.10 5.81 2.94; N 5.72 8.19 2.22; H 4.88 7.71 2.55; H 6.36 8.23 3.02; N 7.71 5.98 1.70; H 8.27 6.60 2.30; H 7.09 5.54 2.40; N 1.75 4.15 2.22; H 0.91 3.67 2.55; H 2.39 4.19 3.02; N 2.22 9.09 2.17; H 2.90 8.40 2.50; H 1.89 9.60 3.00; N 10.37 5.04 2.17; H 11.05 4.36 2.50; H 10.05 5.55 3.00; N 0.37 1.33 2.43; H -0.49 1.69 2.84; H 1.13 1.77 2.94; N 9.83 7.84 0.79; H 9.54 7.74 1.78; H 10.64 8.46 0.80; N -0.45 10.02 1.70; H 0.12 10.64 2.30; H -1.06 9.58 2.40; N 2.22 7.00 0.34; H 3.06 7.59 0.37; H 2.32 6.40 1.17; N 0.42 4.90 -0.08; H 1.04 4.95 0.76; H 0.47 5.76 -0.70; N 0.07 7.11 1.94; H 0.74 6.45 2.35; H -0.50 7.44 2.72; N 6.40 1.00 2.17; H 7.08 0.31 2.50; H 6.07 1.51 3.00; N 6.20 11.04 0.34; H 7.04 11.63 0.37; H 6.29 10.44 1.17; N 4.04 11.15 1.94; H 3.47 11.49 2.72; H 4.72 10.49 2.35"}}], "denser_layers": "With 25 copies PET-MAD's relaxations left no such layer: two copies came within bonding distance (16 starts); one of the slab's atoms left its site (14 starts); a copy broke up (2 starts). DFT didn't try that count. So the last row is where the search ended, and a real layer may saturate before or after it.", "unevenness": "In rev-vdW-DF2 these counts lie above patches of a thinner and a denser layer: 12 (0.30 eV a cell), 22 (1.02 eV a cell). Either the copies gather into islands, or the denser layer rebuilds the face, or the cell or the search missed a lower arrangement.", "lower_structures": ["In rev-vdW-DF2, with 22 in the cell, a start in which one of the slab's atoms left its site ended 3.42 eV a cell lower, so that layer is at best metastable."], "whether_the_methods_agree_on_further_copies": {"margin_eV": 0.05, "on_each_member's_sign": {"agree": 4, "disagree": 0}, "on_each_pair's_order": {"agree": 5, "disagree": 0, "too_close_to_tell": 1}}, "doubts": ["Some of these results are doubtful; see the notes after them."], "notes_on_the_results": {"doubts": ["With 12, 15, 18, 21, 22, 24 in the cell, atoms of the slab move by up to 1.6 Å, which the listed structures don't show. So those energies include a lifting of atoms or a rebuilding of the face, which wasn't searched for itself. They can lie several eV a cell above the lowest, so no further copy's energy is listed between such a row and the next."]}, "run_times": ["a search for a fragment's layers with the learned potential PET-MAD (174 atoms): 9,884 s on 16 vCPUs (AMD EPYC).", "anneals by molecular dynamics, and relaxations with a learned potential, and not DFT, 10 runs (87 to 156 atoms): 24 to 94 s each on one shared H100.", "relaxations with a learned potential, and not DFT, 10 runs (87 to 156 atoms): 1 to 3 s each on one shared H100.", "rev-vdW-DF2 relaxation of a slab in our DFT code, 35 runs (84 to 156 atoms): 34 to 795 s each on 16 vCPUs (AMD EPYC, Intel Xeon).", "rev-vdW-DF2 single point on a slab in our DFT code, with a search for lower electronic states, 12 runs (84 to 156 atoms): 63 to 793 s each on 16 vCPUs (AMD EPYC, Intel Xeon).", "r²SCAN+rVV10 single point on a slab in our DFT code, with a search for lower electronic states, 11 runs (84 to 156 atoms): 99 to 398 s each on 16 vCPUs (AMD EPYC, Intel Xeon).", "optB88-vdW single point on a slab in our DFT code, with a search for lower electronic states, 11 runs (84 to 156 atoms): 35 to 70 s each on 16 vCPUs (AMD EPYC, Intel Xeon).", "RPBE single point on a slab in our DFT code, with a search for lower electronic states, 11 runs (84 to 156 atoms): 30 to 119 s each on 16 vCPUs (AMD EPYC, Intel Xeon).", "rev-vdW-DF2 force constants of an adsorbate by finite differences in our DFT code, 10 runs (87 to 156 atoms): 235 to 721 s each on 16 vCPUs (AMD EPYC, Intel Xeon)."]}